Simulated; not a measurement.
{"formula": "LiAgCuCl4", "space_group": "Imma", "property": "relaxed structure and formation energy", "method": {"name": "r²SCAN", "program": "dft", "known_error": "On oxides and halides in our tests, it missed measured formation enthalpies by 0.07 eV per atom and volumes by 1% on average. Its competing phases and elements may have used any of our builds. Put on one zero, their energies agreed within 0.13 meV per atom in nine of ten, but about one magnetic run in fifty ended in another state."}, "notes": ["A learned potential took the relaxation's first steps, and DFT finished it. No distortion of lower symmetry was looked for, except any that an order of spins or orbitals brings, so the crystal may be unstable against one.", "The hull is built from a list of measured and predicted phases of these elements, in the same method. Most of those were relaxed by a learned potential and then loosely by DFT, which in a few left the potential's cell as it was.", "In our tests the cohesive energies of 22 transition metals missed by 0.4 eV per atom on average, and a compound carries its elements' errors in proportion.", "A label such as Cl1 counts that element's sites, in the structure's order.", "The formation energy is relative to bcc Li, fcc Ag, fcc Cu and Cl₂ molecules.", "Our list of phases has no other structure of this formula, so none was compared.", "r²SCAN binds monovalent Cu in halides too weakly against divalent Cu and the metal, by 0.3 to 0.5 eV for each Cu atom in our tests against measurement. So it makes the real CuCl, CuBr and CuI unstable, and halides with less Cu too stable.", "Its gap is called direct or indirect in the zone of the magnetic cell, which is twice as large as the crystal's primitive cell and folds its bands.", "r²SCAN can choose the wrong magnetic order, or give one to a crystal that really has none."], "caution": "Some of these results are doubtful; see the notes after them.", "values": {"formation_energy_eV_per_atom": -1.062, "energy_above_hull_meV_per_atom": 37, "cohesive_energy_eV_per_atom": 3.0, "band_gap_eV": 0.38, "gap_is_direct": true, "least_direct_gap_eV": 0.38, "density_g_per_cm3": 3.6, "volume_Å3_per_atom": 21.12, "magnetic_order": "antiferromagnetic", "kind_of_order_is_decided_in_this_method": true, "net_moment_μB_per_formula_unit": 0.0, "dimensions_of_bonding": 3, "is_polar": false, "nearest_neighbours_Å": {"Cu–Cl": 2.27, "Li–Cl": 2.51, "Ag–Cl": 2.54}, "neighbours": {"Li": "6 Cl (2 at 2.51 and 4 at 2.59 Å) [LiCl₆ octahedron, angles 81 to 99°]", "Ag": "4 Cl at 2.54 Å [AgCl₄ tetrahedron, angles 106 to 117°]", "Cu": "6 Cl (2 at 2.27 and 4 at 2.58 Å, the nearest two 180° apart) [CuCl₆ octahedron, uneven bonds, angles 82 to 98°]", "Cl1": "1 Cu at 2.27 Å, 1 Ag at 2.54 Å and 2 Li at 2.59 Å", "Cl2": "1 Li at 2.51 Å, 1 Ag at 2.54 Å and 2 Cu at 2.58 Å"}, "shortest_distances_of_other_pairs_Å": {"Li–Cu": 3.69, "Li–Li": 3.85, "Cu–Cu": 3.88}, "lowest_mixture_of_other_formulas": [{"formula": "CuCl2", "space_group": "C2/m", "share_of_atoms": 0.429, "formation_energy_eV_per_atom": -0.755, "structure_is_from": "the Materials Project"}, {"formula": "AgCl", "space_group": "Fm-3m", "share_of_atoms": 0.286, "formation_energy_eV_per_atom": -0.642, "structure_is_from": "the Materials Project"}, {"formula": "LiCl", "space_group": "Fm-3m", "share_of_atoms": 0.286, "formation_energy_eV_per_atom": -2.071, "structure_is_from": "the Materials Project"}], "energy_above_that_mixture_meV_per_atom": 37}, "structure": {"cell": {"a": 7.699, "b": 7.761, "c": 9.899}, "sites": [["Li", "4c", 0.25, 0.25, 0.25], ["Ag", "4e", 0, 0.25, 0.6385], ["Cu", "4a", 0, 0, 0], ["Cl", "8h", 0, 0.029, 0.2278], ["Cl", "8i", 0.2201, 0.25, -0.0029]], "relaxed_in": "r²SCAN", "before_relaxation": {"source": "a calculated one from the Alexandria database", "space_group": "Imma", "cell": {"a": 7.72, "b": 7.778, "c": 10.157}, "sites": [["Li", "4c", 0.25, 0.25, 0.25], ["Ag", "4e", 0, 0.25, 0.6357], ["Cu", "4a", 0, 0, 0], ["Cl", "8h", 0, 0.0266, 0.2256], ["Cl", "8i", 0.2218, 0.25, 0.0002]]}}, "notes_on_the_results": {"notes": ["Through its 6 Cl, Li shares edges with 2 Li and 4 Cu, and corners with 6 Ag. Through its 4 Cl, Ag shares corners with 6 Li and 6 Cu. Through its 6 Cl, Cu shares edges with 4 Li and 2 Cu, and corners with 6 Ag.", "Without a U, the gap in r²SCAN of a compound with moments on an open d shell can be several times too narrow."]}, "run_times": {"relaxation_and_ground_state": ["The learned potential PET-MAD, first guess at the structure, which DFT may not use (14 atoms): 12 s on 4 vCPUs (Intel Xeon).", "r²SCAN single point, 7 runs (14 atoms): from 17 s (4×4×4 k-mesh, light settings) to 49 s (4×4×4 k-mesh, spin-polarised, light settings) on 4 vCPUs (Intel Xeon), summing to 3.5 min.", "r²SCAN single point, 8 runs (spin-polarised): from 12 s (28 atoms, 36 k-points, light settings) to 48 s (56 atoms, 16 k-points, light settings) on 16 vCPUs (Intel Xeon), summing to 3.0 min.", "r²SCAN relaxation, 2 runs (14 atoms, spin-polarised): 23 s (5×5×5 k-mesh, 2 steps) and 24 s (4×4×4 k-mesh, 7 steps) on 16 vCPUs (Intel Xeon).", "r²SCAN single point with band energies, 2 runs (28 atoms, 150 k-points, spin-polarised): 14 s (bands at 4 k-points) and 31 s (bands at 73 k-points) on 16 vCPUs (AMD EPYC).", "Together these used 87 vCPU-minutes."]}}